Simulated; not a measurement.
{"formula": "Ag2ZnGeTe4", "space_group": "I-4", "property": "lattice thermal conductivity", "of": {"temperature_K": 600}, "method": {"name": "the phonons' Boltzmann equation with three-phonon, four-phonon and isotope scattering, and wave-like tunnelling between branches, on forces from r²SCAN+rVV10", "program": "The DFT code, phono3py 4.13 and FourPhonon 1.3, with our own scripts for the force constants", "known_error": "In our tests near 300 K, some in PBEsol, crystals that were too anharmonic for this method or had imaginary modes came out at 0.3 to 4 times the measured value."}, "notes": ["The crystal is taken as perfectly ordered, and any mixing of its elements on one kind of site, as in a solid solution, would usually lower the conductivity, and greatly if their masses differ widely.", "An element's sites are numbered in the order in which the structure lists them.", "Wavevectors q are in the reciprocal axes of the conventional cell.", "The values leave out spin–orbit coupling.", "The remaining notes are on the crystal's structure and ground state.", "The ground state's two gaps alone don't show whether spin–orbit coupling has inverted the bands.", "r²SCAN+rVV10 puts Cu's and Ag's filled d levels too high, so such a compound's gap is typically 0.6 to 1.1 eV too narrow, and can close.", "With spin–orbit coupling a gap in r²SCAN+rVV10 is usually too narrow, unless the bands are inverted, so it needn't be nearer the real one than the gap without."], "caution": "Some of these results are doubtful; see the notes after them.", "structure": {"cell": {"a": 6.319, "c": 12.005}, "sites": [["Ag", "2a", 0, 0, 0], ["Ag", "2c", 0, 0.5, 0.25], ["Zn", "2b", 0, 0, 0.5], ["Ge", "2d", 0, 0.5, 0.75], ["Te", "8g", 0.2305, 0.2534, 0.6242]], "relaxed_in": "r²SCAN+rVV10", "starting_structure": "a calculated one, made by putting other elements into a structure from the Materials Project or the Crystallography Open Database and relaxing it with the learned potential PET-OMat"}, "values": {"conductivity_W_per_m_K": null}, "ground_state": {"method": "r²SCAN+rVV10", "program": "dft", "energy_above_hull_meV_per_atom": 0, "magnetic_order": "none"}, "notes_on_the_results": {"notes": ["The conductivity isn't settled, since in displacements as large as thermal motion's at 600 K the cubic forces are 32.8% of the harmonic ones, and we trust force constants of the lattice at rest only up to 30%. The fitted force constants give no imaginary phonon.", "Its phonons' widths are on average 9.9% of their frequencies, where we trust this perturbation theory only up to 8%. Without four-phonon scattering, whose calculated rates are unsure once they are so high, the mean width would be 5.9%. The solution itself came to 0.58 W/(m K), as a mean over directions. That and the figures below may be far off, and count as no values. In our tests, crystals that were too anharmonic mostly came out at 0.4 to 0.9 times their measured conductivities, but CuI at 4 times. The force constants were fitted to the forces in 178 randomly displaced supercells, with Born charges found by perturbation theory with r²SCAN.", "By direction, the solution came to 0.59 W/(m K) in the plane of a and b, and 0.56 along c.", "The heat capacity is 1.37 MJ/(m³ K). In displacements as large as classical thermal motion's, the cubic forces are 33% of the harmonic ones. The strongest bonds set that figure, which says little of a loosely held atom. Over all the modes, most of which carry little heat, the phonons' widths are on average 9.9% of their frequencies, and would be 5.9% without four-phonon scattering. Four-phonon collisions make 39% of the scattering of those that carry the heat.", "Half of the heat is carried by phonons below 20 cm⁻¹, and nine tenths below 75, in a spectrum that reaches 224 and whose widest gap runs from 185 to 213. Half is carried by free paths of over 15 nm, in modes that hold 0.56% of the heat capacity. Half is carried by phonons that are faster than 1.5 km/s, and half by those that live longer than 9.8 ps. These medians follow whichever modes still carry the heat, so more scattering can raise them.", "By frequency, in steps of 10 cm⁻¹ from zero, the shares of the heat are 16, 35, 12, 10, 7, 5, 3, 5 and 3%, with 4% above 90. By branch, counted from the lowest at each wavevector, the first 6 carry 31, 24, 10, 3, 10 and 4%, and the other 18 together 19%.", "These are the 8 modes with the largest shares of the heat on this mesh of 1,210 wavevectors, each with its number of equivalent wavevectors, its frequency, speed and lifetime, and their joint share: branch 2 at q = (1/11, 0, 0), ×4, 9 cm⁻¹, 1.9 km/s, 69 ps, 5.2%; branch 1 at q = (1/11, 0, 1/5), ×8, 9 cm⁻¹, 1.2 km/s, 71 ps, 4.6%; branch 1 at q = (1/11, 0, 0), ×4, 8 cm⁻¹, 1.8 km/s, 56 ps, 3.9%; branch 3 at q = (0, 0, 1/5), ×2, 17 cm⁻¹, 3.1 km/s, 29 ps, 3.6%; branch 2 at q = (1/11, 0, 1/5), ×8, 14 cm⁻¹, 1.8 km/s, 23 ps, 3.1%; branch 1 at q = (1/11, 1/11, 1/5), ×8, 12 cm⁻¹, 1.3 km/s, 45 ps, 2.8%; branch 3 at q = (1/11, 0, 0), ×4, 16 cm⁻¹, 3.2 km/s, 12 ps, 2.7%; branch 2 at q = (1/11, 1/11, 1/5), ×8, 13 cm⁻¹, 1.4 km/s, 29 ps, 2.2%. The modes nearest Γ also stand for the longer waves that the mesh misses, so their shares, and those of the lowest frequencies, depend on the mesh. The four-phonon rates are sampled at random, so the lifetime and share of a mode that is scattered mostly that way can be far off.", "It would be 69% higher without four-phonon scattering, the same with one isotope of each element, and the same by relaxation times, which treat every collision as resisting the flow. Tunnelling between modes gives 23% of it, or 0.13 W/(m K), which is left out of the shares of the heat above. Our own correction for the longest sound waves, which phono3py's mesh samples poorly, gives 11% of the conductivity. In grains of 100 nm, whose walls scatter every phonon, it is 0.48 W/(m K), or 83% as much. Of the heat in those grains, tunnelling aside, half is carried below 27 cm⁻¹ and nine tenths below 79, and the lowest three branches carry 56%. With the bulk crystal's tunnelling, the conductivity within such a grain is 0.49 W/(m K) along a, 0.49 along b and 0.45 along c. Tunnelling isn't calculated again for the mean values without four-phonon scattering, with one isotope of each element and in grains, but is held at 0.13 W/(m K).", "By the fitted force constants, the lowest optical mode at Γ is 24 cm⁻¹, moving the atoms mostly perpendicular to c, with 51% of its kinetic energy on Ag (29% on Ag2 and 23% on Ag1) and 43% on Te; and the lowest mode of the waves that double the cell, at the zone-boundary point q = (0, 0, 1), is 25 cm⁻¹, with 56% of its kinetic energy on Ag (30% on Ag2 and 25% on Ag1) and 44% on Te. Under 40 cm⁻¹ the fit can be off by tens of cm⁻¹, and can hide a weak instability.", "At 600 K its phonons are strongly damped. Heat then also shifts their frequencies, which is left out, and can change the value by a third or more.", "A separate calculation of its harmonic spectrum, by frozen waves, found no imaginary mode at its own wavevectors."]}, "run_times": {"this_property": ["Drawing of randomly displaced supercells: 1 s on 4 vCPUs (AMD EPYC).", "r²SCAN+rVV10 single point, 182 runs: from 13 s (32 atoms, 16 k-points) to 69 s (40 atoms, 32 k-points) on 16 vCPUs, summing to 1.7 h.", "r²SCAN DFPT permittivity and Born charges with their ground state (8 atoms, 147 k-points, further k-points of its own for the field's response): 3.0 min on 4 vCPUs (Intel Xeon 6975P-C).", "phono3py and FourPhonon, phonon Boltzmann transport with three-phonon scattering and randomly sampled four-phonon processes, after a fit of force constants to given forces (8 atoms, 1,210 three-phonon q-points): 3.2 min on 16 vCPUs (AMD EPYC).", "Together these used 28 vCPU-hours."]}}